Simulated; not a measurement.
{"formula": "Cs2NaPmCl6", "space_group": "Fm-3m", "property": "refractive index and optical absorption", "method": {"name": "r²SCAN+rVV10 by independent particles, moved to HSE06's gap, without excitons, local fields, phonons or spin–orbit coupling", "program": "our DFT code", "known_error": "We have no test with 4f electrons held in the core, and in our tests on 54 other crystals with direct gaps over 1.2 eV, it missed the refractive index measured below the gap by 3% on average."}, "notes": ["The 4f electrons of Pm are held in the core, so every transition from or to them is missing, and the real crystal can absorb light below these onsets.", "The onsets rest on HSE06's gap, which is too narrow in such halides, and leave out excitons, which lower a real edge and so take back part of that error. In our tests on five, that gap lay from 1.5 eV under the measured edge of absorption to 0.3 above it.", "The remaining notes are on the crystal's structure and ground state.", "Pm is calculated as trivalent, with its 4f electrons held in the core, so their moment and levels are left out. Its PAW file is pslibrary's, regenerated with an added f projector that was set by agreement with VASP.", "The gap in r²SCAN+rVV10 is usually too narrow, but the 4f levels that are left out, above all Pr's and Tb's, can really lie inside a wide gap, and make the real one narrower still."], "structure": {"cell": {"a": 10.775}, "sites": [["Cs", "8c", 0.25, 0.25, 0.25], ["Na", "4a", 0, 0, 0], ["Pm", "4b", 0.5, 0.5, 0.5], ["Cl", "24e", 0.2502, 0, 0]], "relaxed_in": "r²SCAN+rVV10", "starting_structure": "a guess, made by putting other elements into another crystal's structure, and relaxing or resizing it with learned potentials"}, "values": {"refractive_index_at_long_wavelengths": 1.67, "electronic_permittivity": 2.8, "refractive_index_at_589_nm": 1.7, "abbe_number": 43, "onset_of_direct_absorption_at_1_per_μm_eV": 6.49, "onset_above_band_gap_eV": 0.14, "onset_of_direct_absorption_at_10_per_μm_eV": 6.63, "direct_absorption_at_589_nm_per_μm": 0, "efficiency_of_an_ideal_solar_cell_0.5_μm_thick_by_direct_absorption_percent": 0.0}, "ground_state": {"method": "r²SCAN+rVV10", "program": "our DFT code", "energy_above_hull_meV_per_atom": 0, "magnetic_order_without_4f_moments": "none"}, "notes_on_the_results": {"notes": ["Every transition is moved up by 0.88 eV, which makes the least direct gap 6.35 eV, as in HSE06. That is also its band gap.", "The transition across r²SCAN+rVV10's least direct gap, at Γ, is forbidden or nearly so: its Kane energy 2|p|²/m is under 0.01 eV. The first transition at that point whose mean Kane energy is 1 eV or more lies 0.18 eV higher.", "Up to 13 eV, the mean ε₂, smoothed by 0.1 eV, has peaks of 4.1 at 7.0 eV and 4.9 at 9.6 eV."]}, "run_times": {"this_property": ["Our DFT code, HSE06 single point with band energies (10 atoms, 16 k-points, bands at 2 k-points): 26 s on 16 vCPUs (Intel Xeon).", "Our DFT code, r²SCAN+rVV10 single point with independent-particle optics (10 atoms, 4×4×4 k-mesh, 100 bands, k·p interpolation between the k-points): 23 s on 4 vCPUs (Intel Xeon).", "Our DFT code, r²SCAN+rVV10 single point with independent-particle optics (10 atoms, 4×4×4 k-mesh, 1 k-point for the optics, 35 empty bands): 14 s on 4 vCPUs (Intel Xeon).", "Together these used 9.4 vCPU-minutes."]}}